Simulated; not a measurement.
{"material": "amorphous Si₈₁Al₁₂B₇ oxide", "family": "silicate glasses and oxynitrides", "design": {"base": "Si", "second": "Al", "second_percent": 12, "third": "B", "third_percent": 7, "fourth": null, "fourth_percent": 0, "nitrogen": 0}, "nominal_atomic_percent": {"Al": 4.13, "B": 2.41, "O": 65.58, "Si": 27.88}, "method": "One cell of this glass, which learned potentials quenched from the melt and DFT then relaxed. One cell's values scatter about the glass's. Springs kept the hot anions from pairing. So fast a quench leaves more disorder than a real glass has, and the composition may really crystallise or unmix. VASP then calculated the cells in r²SCAN+rVV10 at one k-point, without spin. A cell counts as relaxed if no force is over 0.15 eV/Å. A learned potential proposes how the ions follow a strain or a field, and directions in which it slides are pinned. That can leave one cell's modulus a fifth too high. The moduli are Voigt's averages, an upper bound. Neighbours are counted within 1.32 times the cation's usual distance to its three nearest anions, and their means are over the cations. The mean bond length averages each kind of bond's median. The formation energy is from the elements' crystals and molecules, whose runs had their own cutoff and k-meshes, with no correction. The electrons' responses are plain r²SCAN's. The spectrum is of independent electrons on a finer mesh, with the empty bands raised by HSE06's shift. Tauc's line is fitted where α is 30,000 to 200,000 per cm, and no gap is given where it ends well below the cells' lowest transitions. The index is at 633 nm, from ε∞ in a finite field, with that spectrum's dispersion.", "check_against_measurements": {"summary": "Against measurements on dense films and bulk glasses of oxides and oxynitrides, this method's mean error, and its root-mean-square error in a change, were: density 1% low and 5% (45 cases); Young's modulus 18% low and 21% (29 cases); index 1% high and 3% (34 cases); dielectric constant κ 3% low and 37% (76 cases); Tauc gap 13% low and 23% (31 cases, and 1 with no value). Over amorphous materials of all sorts, they were 1% high and 2% for 50 bond lengths, and 1% high and 13% for 53 coordination numbers. No formation energy or thermal conductivity was compared.", "properties": {"density": {"bar": "met", "least_change_taken_as_resolved": "12%"}, "Young's modulus": {"bar": "missed, with an error in a change of 21% (23% among films), against a bar of 11% and 64% for predicting no change", "least_change_taken_as_resolved": "26%"}, "refractive index": {"bar": "missed, with an error in a change of 4.1% among films, against a bar of 3.5% and 19% for predicting no change", "least_change_taken_as_resolved": "7%"}, "dielectric constant κ": {"bar": "missed, with an error in a change of 37% (45% among films), against a bar of 15% and 90% for predicting no change", "least_change_taken_as_resolved": "57%"}, "Tauc gap": {"bar": "missed, with an error in a change of 23%, against a bar of 9% and 39% for predicting no change", "least_change_taken_as_resolved": "26%"}, "mean bond length": {"bar": "missed, with an error in a change of 2.7% among films, against a bar of 2% and 22% for predicting no change", "least_change_taken_as_resolved": "4%"}, "mean coordination number": {"bar": "missed, with an error in a change of 13% (15% among films), against a bar of 10% and 69% for predicting no change", "least_change_taken_as_resolved": "17%"}}}, "atoms_in_the_cell": {"Al": 4, "B": 2, "O": 65, "Si": 28}, "density_g_per_cm3": 2.139, "youngs_modulus_gpa": 61.053, "mean_coordination": 3.971, "mean_bond_length_angstrom": 1.624, "formation_energy_ev_per_atom": -2.94, "static_dielectric_constant": 3.782, "refractive_index": 1.454, "tauc_gap_ev": 7.385, "bulk_modulus_gpa": 33.693, "shear_modulus_gpa": 25.481, "electronic_dielectric_constant": 2.091, "hse06_gap_between_levels_at_gamma_ev": 6.212, "failures": [], "structure_from_the_learned_potential": {"cubic_cell_side_angstrom": 11.536, "positions_angstrom": {"Al": [[1.348, 3.719, 0.829], [8.404, 10.401, 4.161], [6.378, 4.704, 9.668], [3.988, 6.145, 4.875]], "B": [[0.293, 9.168, 6.259], [4.141, 6.037, 10.633]], "O": [[9.199, 0.036, 5.628], [11.208, 1.155, 4.397], [7.706, 11.146, 7.764], [2.617, 8.912, 3.522], [9.16, 7.532, 8.45], [6.929, 3.671, 10.932], [4.816, 1.946, 1.171], [1.508, 3.038, 4.531], [5.687, 10.766, 9.429], [5.737, 1.938, 3.607], [2.396, 4.565, 1.901], [1.215, 8.496, 11.075], [10.028, 6.878, 6.032], [6.939, 3.735, 8.285], [3.427, 7.171, 10.246], [3.772, 7.709, 5.523], [4.992, 4.233, 2.468], [9.709, 11.102, 0.175], [7.235, 6.225, 9.652], [10.035, 6.534, 3.487], [9.097, 4.667, 0.547], [0.517, 4.246, 6.557], [8.99, 8.863, 4.641], [2.539, 2.811, 11.492], [9.2, 10.739, 2.699], [7.669, 4.21, 5.78], [4.707, 5.206, 9.765], [7.094, 6.486, 7.048], [0.778, 5.592, 4.325], [11.143, 3.196, 8.644], [3.307, 9.81, 10.174], [10.023, 0.926, 9.463], [10.661, 8.918, 1.268], [3.939, 0.816, 10.512], [3.635, 6.532, 2.944], [8.904, 2.088, 7.382], [11.194, 1.003, 7.076], [2.482, 0.569, 1.167], [11.361, 6.124, 8.198], [6.816, 11.074, 4.296], [0.116, 1.238, 11.459], [9.454, 4.589, 7.54], [2.949, 4.984, 5.581], [6.927, 8.661, 8.553], [6.968, 1.506, 5.923], [11.345, 4.98, 1.899], [0.049, 10.374, 5.631], [9.072, 2.135, 0.076], [0.133, 4.192, 11.191], [2.978, 10.206, 5.824], [0.146, 11.168, 1.99], [1.212, 8.343, 5.714], [5.472, 10.076, 6.893], [4.269, 5.838, 0.474], [5.52, 5.491, 5.06], [4.61, 0.593, 5.541], [1.215, 7.381, 1.871], [10.826, 6.699, 0.042], [7.778, 6.573, 4.556], [3.584, 11.449, 8.043], [3.397, 8.506, 1.015], [10.585, 3.705, 3.881], [7.28, 3.0, 1.82], [11.155, 8.787, 7.38], [0.651, 2.276, 2.164]], "Si": [[7.575, 7.177, 8.446], [10.073, 1.005, 11.088], [2.857, 8.489, 10.991], [11.061, 4.592, 7.76], [5.997, 0.858, 4.748], [10.435, 1.832, 8.229], [4.152, 10.981, 6.588], [10.633, 5.14, 0.426], [9.206, 7.283, 4.685], [2.678, 8.781, 5.145], [10.264, 10.447, 1.563], [0.907, 0.845, 1.286], [5.718, 2.79, 2.23], [10.882, 0.256, 5.681], [2.706, 7.852, 2.324], [3.488, 1.59, 0.311], [11.012, 5.264, 3.444], [4.097, 11.085, 9.561], [6.464, 10.12, 8.175], [8.101, 0.732, 6.706], [8.107, 3.758, 7.251], [1.498, 4.493, 5.292], [0.193, 2.545, 3.761], [3.843, 5.19, 1.865], [8.07, 3.387, 0.438], [6.961, 5.698, 5.626], [10.442, 7.326, 7.539], [0.207, 7.878, 0.666]]}}, "structure_relaxed_by_dft": {"cubic_cell_side_angstrom": 11.494, "positions_angstrom": {"Al": [[1.34, 3.737, 0.908], [8.314, 10.349, 4.162], [6.353, 4.686, 9.657], [3.981, 6.111, 4.849]], "B": [[0.269, 9.129, 6.189], [4.065, 6.04, 10.561]], "O": [[9.108, 0.019, 5.609], [11.065, 1.167, 4.342], [7.687, 11.042, 7.769], [2.664, 8.915, 3.495], [9.103, 7.555, 8.368], [6.884, 3.71, 10.971], [4.835, 1.958, 1.189], [1.472, 2.968, 4.558], [5.641, 10.719, 9.402], [5.719, 2.011, 3.644], [2.428, 4.437, 2.065], [1.197, 8.502, 11.039], [10.05, 6.858, 5.994], [6.931, 3.687, 8.314], [3.415, 7.207, 10.15], [3.721, 7.655, 5.521], [5.082, 4.288, 2.382], [9.667, 11.067, 0.218], [7.24, 6.18, 9.587], [10.132, 6.603, 3.44], [9.101, 4.644, 0.596], [0.562, 4.244, 6.576], [8.843, 8.792, 4.652], [2.542, 2.856, 0.005], [9.201, 10.701, 2.762], [7.577, 4.082, 5.766], [4.693, 5.21, 9.734], [7.106, 6.415, 6.964], [0.859, 5.554, 4.327], [11.071, 3.169, 8.633], [3.246, 9.847, 10.127], [10.016, 0.849, 9.411], [10.633, 8.888, 1.314], [3.946, 0.879, 10.478], [3.64, 6.522, 2.926], [8.842, 2.04, 7.381], [11.137, 1.005, 7.007], [2.501, 0.593, 1.178], [11.285, 6.098, 8.214], [6.74, 11.053, 4.257], [0.137, 1.218, 11.401], [9.42, 4.544, 7.447], [3.017, 4.883, 5.557], [6.8, 8.572, 8.463], [6.851, 1.44, 5.986], [11.401, 4.969, 1.879], [11.48, 10.326, 5.557], [9.058, 2.144, 0.001], [0.171, 4.183, 11.149], [2.9, 10.141, 5.866], [0.171, 11.137, 1.998], [1.153, 8.297, 5.593], [5.419, 10.097, 6.849], [4.027, 5.81, 0.443], [5.54, 5.513, 4.944], [4.493, 0.595, 5.455], [1.249, 7.357, 1.858], [10.795, 6.689, 0.053], [7.89, 6.367, 4.48], [3.559, 11.492, 8.012], [3.407, 8.513, 0.981], [10.553, 3.752, 3.856], [7.327, 2.935, 1.848], [11.156, 8.763, 7.357], [0.628, 2.285, 2.151]], "Si": [[7.537, 7.133, 8.368], [10.055, 0.981, 11.036], [2.836, 8.507, 10.925], [11.02, 4.566, 7.744], [5.92, 0.869, 4.737], [10.395, 1.794, 8.196], [4.077, 10.977, 6.556], [10.626, 5.127, 0.422], [9.219, 7.239, 4.646], [2.646, 8.739, 5.118], [10.24, 10.418, 1.603], [0.922, 0.854, 1.28], [5.748, 2.804, 2.234], [10.788, 0.249, 5.621], [2.739, 7.849, 2.299], [3.497, 1.631, 0.333], [11.054, 5.291, 3.424], [4.065, 11.106, 9.525], [6.399, 10.062, 8.141], [8.03, 0.686, 6.714], [8.064, 3.699, 7.241], [1.543, 4.43, 5.301], [0.157, 2.544, 3.744], [3.821, 5.155, 1.876], [8.069, 3.372, 0.456], [6.973, 5.607, 5.553], [10.418, 7.314, 7.513], [0.213, 7.869, 0.68]]}}, "run_times": ["melt and quench on the learned potential PET-MAD-S 1.6 (with VASP's single points, to correct its pressure), 6 runs (99 to 101 atoms): 3,811 to 6,598 s each on 4 vCPUs (AMD EPYC, Intel Xeon).", "r²SCAN+rVV10 relaxation in VASP, 6 runs (99 to 101 atoms): 243 to 999 s each on 16 vCPUs (AMD EPYC, Intel Xeon).", "r²SCAN response to a field in VASP, 4 runs (99 to 101 atoms): 670 to 1,862 s each on 16 vCPUs (AMD EPYC, Intel Xeon).", "r²SCAN response to a field in VASP (again, by damped steps, as the Born charges had missed their sum rule), 4 runs (99 to 101 atoms): 1,268 to 2,323 s each on 16 vCPUs (AMD EPYC, Intel Xeon).", "r²SCAN+rVV10 force constants in VASP, 4 runs (99 to 101 atoms): 435 to 704 s each on 16 vCPUs (AMD EPYC, Intel Xeon).", "r²SCAN+rVV10 elastic constants in VASP, 6 runs (99 to 101 atoms): 517 to 1,344 s each on 16 vCPUs (AMD EPYC, Intel Xeon).", "HSE06 levels in VASP, 4 runs (99 to 101 atoms): 112 to 193 s each on 16 vCPUs (AMD EPYC, Intel Xeon).", "r²SCAN optical spectrum in VASP, 4 runs (99 to 101 atoms): 332 to 745 s each on 16 vCPUs (AMD EPYC, Intel Xeon)."]}